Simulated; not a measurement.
{"formula": "MgPaPuO6", "space_group": "P-31c", "property": "Bader charges", "method": {"name": "r²SCAN+U (U = 1 eV on Pu), with Bader's analysis of the density", "program": "our DFT code", "known_error": "In our tests on over 100 crystals, our DFT code's and VASP's mean charges of an element differed by 0.01 e in the median, and by about 0.3 e at most, in perchlorates, where our DFT code's match a calculation with all the electrons."}, "notes": ["A Bader charge is not an oxidation state: in a salt it's usually smaller, and in an alloy it also counts how the atoms share the space.", "Our own script averages the atoms' charges, and gives any maximum of the density on a bond between two like atoms of a non-metal or metalloid to those atoms.", "The values leave out spin–orbit coupling.", "The remaining notes are on the crystal's structure and ground state.", "Few compounds of Pa have been made, so a missing competing phase is likelier than usual.", "With spin–orbit coupling a gap in r²SCAN+U is usually too narrow, so it needn't be nearer the real one than the gap without.", "r²SCAN+U can choose the wrong magnetic order, or give one to a crystal that really has none."], "caution": "The crystal's structure or ground state is in some doubt; see the notes after the results.", "values": {"mean_charges_e": {"Mg": 1.76, "Pa": 3.03, "Pu": 2.62, "O": -1.24}, "mean_basin_volumes_Å3": {"Mg": 4.7, "Pa": 15.9, "Pu": 14.6, "O": 14.2}}, "structure": {"cell": {"a": 5.375, "c": 9.644}, "sites": [["Mg", "2c", "1/3", "2/3", 0.25], ["Pa", "2b", 0, 0, 0], ["Pu", "2d", "2/3", "1/3", 0.25], ["O", "12i", 0.0042, 0.3365, 0.1315]], "relaxed_in": "r²SCAN+U (U = 1 eV on Pu)", "starting_structure": "a calculated one from the Alexandria database"}, "ground_state": {"method": "r²SCAN+U", "program": "our DFT code", "energy_above_hull_meV_per_atom": 101, "magnetic_order": "ferromagnetic", "kind_of_order_is_decided_in_this_method": false}, "notes_on_the_results": {"notes": ["The remaining notes are on the crystal's structure and ground state.", "The ground state's moments on plutonium are the spins alone, without the orbital moments that spin–orbit coupling brings. The real moments on plutonium, and their order, may be quite different, or they may vanish.", "The magnetic order is undecided, since the lowest states are too close to rank with confidence.", "The gap depends on the order: in r²SCAN+U and on the same k-points, another state, with opposed spins and no net moment, has a gap that is 0.11 eV wider."]}, "run_times": {"this_property": ["Our DFT code, r²SCAN+U single point with Bader charges (18 atoms, 196 k-points, spin-polarised): 37 s on 16 vCPUs (Intel Xeon)."]}}